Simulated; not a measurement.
{"material": "amorphous Ti₀.₆Si₀.₄O₂ on 4H-SiC", "family": "amorphous insulators on GaN and silicon carbide", "design": {"channel": "4H-SiC", "host": "Ti", "guest": "Si", "share": 0.4, "nitrogen": 0}, "what": "one periodic stack of amorphous Ti₀.₆Si₀.₄O₂ and 4H-SiC(0001), with two interfaces", "formula": "Ti21C120H24O82Si134", "method": "Quenched from the melt with the learned potential PET-MAD, and partly relaxed in r²SCAN with the channel's inner planes held. The barriers use this stack's line-up, HSE06 edges for the channel, and dielectric-dependent PBE0 edges for the vibrating glass. The channel is two mirrored halves, whose backs are capped with hydrogen and face each other across a gap.", "check_against_measurements": {"summary": "Barriers for holes were compared with 18 photoemission values from three groups, mostly of simple oxides on GaN. A change of insulator within one group's values was 0.63 eV off, against 1.03 eV for predicting no change, but among the metal oxides alone it was hardly better than predicting no change. Barriers for electrons failed the same check (1.6 eV off, no better than no change), and oxynitrides, the interface's own dipole and the other properties are unchecked.", "properties": {"barrier for holes": {"bar": "missed, with an error in a change of 0.63 eV, where 0.5 was allowed and predicting no change gives 1.03", "least_change_taken_as_resolved": "0.65 eV"}}, "failed": {"barrier for electrons": "an error in a change of 1.63 eV, against a bar of 0.50 and 1.60 for predicting no change"}}, "caveats": ["The hybrid's gaps of these glasses can miss those of real films by about 2 eV either way. Silica's is 9.9 eV against a measured 8.9 (Afanas'ev and Stesmans, 2000), and MgO's barriers on GaN are 2.3 eV for holes and 0.1 for electrons, against a measured 1.2 and 2.8 (Supardan and colleagues, 2019)."], "caution": "Some of these results are doubtful; see the notes after them.", "quench_ps": 13.8, "barriers_ev": {"electrons": 0.163, "holes": 2.818}, "r2scan_gap_at_one_k_point_ev": 1.901, "largest_force_left_ev_angstrom": 0.059, "structure_from_learned_potential": {"lattice_angstrom": [[9.228, 5.328, 0.0], [-9.228, 5.328, 0.0], [0.0, 0.0, 46.617]], "sites_fractional": [["Si", 0.9961, 0.5114, 0.5903], ["Si", 0.1691, 0.8371, 0.5866], ["Si", 0.9921, 0.9982, 0.5869], ["Si", 0.161, 0.3304, 0.5898], ["Si", 0.3298, 0.6683, 0.5881], ["Si", 0.3317, 0.1685, 0.588], ["Si", 0.4935, 0.4989, 0.5866], ["Si", 0.6636, 0.8303, 0.5863], ["Si", 0.496, 0.9979, 0.5869], ["Si", 0.6592, 0.3267, 0.5882], ["Si", 0.826, 0.6623, 0.5881], ["Si", 0.8261, 0.1598, 0.587], ["C", 0.1642, 0.6674, 0.5741], ["C", 0.333, 0.0029, 0.5734], ["C", 0.1627, 0.1658, 0.5748], ["C", 0.3259, 0.499, 0.5749], ["C", 0.4971, 0.8319, 0.5739], ["C", 0.4975, 0.3339, 0.5739], ["C", 0.6633, 0.6643, 0.5736], ["C", 0.8282, 0.9972, 0.5723], ["C", 0.6619, 0.1635, 0.5738], ["C", 0.827, 0.4969, 0.575], ["C", 0.9968, 0.8304, 0.5753], ["C", 0.9951, 0.3365, 0.5773], ["Si", 0.166, 0.6662, 0.5339], ["Si", 0.3335, 0.0008, 0.5335], ["Si", 0.1661, 0.1669, 0.5343], ["Si", 0.3314, 0.4996, 0.5342], ["Si", 0.4995, 0.8332, 0.5336], ["Si", 0.4998, 0.3334, 0.5338], ["Si", 0.6665, 0.6661, 0.5335], ["Si", 0.8324, 0.9996, 0.533], ["Si", 0.6656, 0.1659, 0.5336], ["Si", 0.8323, 0.4992, 0.5343], ["Si", 0.9993, 0.8326, 0.5342], ["Si", 0.9994, 0.3347, 0.5351], ["C", 0.1667, 0.5, 0.5205], ["C", 0.3333, 0.8333, 0.5205], ["C", 0.1667, 1.0, 0.5205], ["C", 0.3333, 0.3333, 0.5205], ["C", 0.5, 0.6667, 0.5205], ["C", 0.5, 0.1667, 0.5205], ["C", 0.6667, 0.5, 0.5205], ["C", 0.8333, 0.8333, 0.5205], ["C", 0.6667, 1.0, 0.5205], ["C", 0.8333, 0.3333, 0.5205], ["C", 0.0, 0.6667, 0.5205], ["C", 0.0, 0.1667, 0.5205], ["Si", 0.1667, 0.5, 0.4798], ["Si", 0.3333, 0.8333, 0.4798], ["Si", 0.1667, 1.0, 0.4798], ["Si", 0.3333, 0.3333, 0.4798], ["Si", 0.5, 0.6667, 0.4798], ["Si", 0.5, 0.1667, 0.4798], ["Si", 0.6667, 0.5, 0.4798], ["Si", 0.8333, 0.8333, 0.4798], ["Si", 0.6667, 1.0, 0.4798], ["Si", 0.8333, 0.3333, 0.4798], ["Si", 0.0, 0.6667, 0.4798], ["Si", 0.0, 0.1667, 0.4798], ["C", 0.1667, 0.6667, 0.4663], ["C", 0.3333, 0.0, 0.4663], ["C", 0.1667, 0.1667, 0.4663], ["C", 0.3333, 0.5, 0.4663], ["C", 0.5, 0.8333, 0.4663], ["C", 0.5, 0.3333, 0.4663], ["C", 0.6667, 0.6667, 0.4663], ["C", 0.8333, 0.0, 0.4663], ["C", 0.6667, 0.1667, 0.4663], ["C", 0.8333, 0.5, 0.4663], ["C", 0.0, 0.8333, 0.4663], ["C", 0.0, 0.3333, 0.4663], ["Si", 0.1667, 0.6667, 0.4258], ["Si", 0.3333, 0.0, 0.4258], ["Si", 0.1667, 0.1667, 0.4258], ["Si", 0.3333, 0.5, 0.4258], ["Si", 0.5, 0.8333, 0.4258], ["Si", 0.5, 0.3333, 0.4258], ["Si", 0.6667, 0.6667, 0.4258], ["Si", 0.8333, 0.0, 0.4258], ["Si", 0.6667, 0.1667, 0.4258], ["Si", 0.8333, 0.5, 0.4258], ["Si", 0.0, 0.8333, 0.4258], ["Si", 0.0, 0.3333, 0.4258], ["C", 1.0, 0.5, 0.4124], ["C", 0.1667, 0.8333, 0.4124], ["C", 0.0, 0.0, 0.4124], ["C", 0.1667, 0.3333, 0.4124], ["C", 0.3333, 0.6667, 0.4124], ["C", 0.3333, 0.1667, 0.4124], ["C", 0.5, 0.5, 0.4124], ["C", 0.6667, 0.8333, 0.4124], ["C", 0.5, 1.0, 0.4124], ["C", 0.6667, 0.3333, 0.4124], ["C", 0.8333, 0.6667, 0.4124], ["C", 0.8333, 0.1667, 0.4124], ["Si", 1.0, 0.5, 0.3718], ["Si", 0.1667, 0.8333, 0.3718], ["Si", 0.0, 0.0, 0.3718], ["Si", 0.1667, 0.3333, 0.3718], ["Si", 0.3333, 0.6667, 0.3718], ["Si", 0.3333, 0.1667, 0.3718], ["Si", 0.5, 0.5, 0.3718], ["Si", 0.6667, 0.8333, 0.3718], ["Si", 0.5, 1.0, 0.3718], ["Si", 0.6667, 0.3333, 0.3718], ["Si", 0.8333, 0.6667, 0.3718], ["Si", 0.8333, 0.1667, 0.3718], ["C", 0.1667, 0.6667, 0.3583], ["C", 0.3333, 0.0, 0.3583], ["C", 0.1667, 0.1667, 0.3583], ["C", 0.3333, 0.5, 0.3583], ["C", 0.5, 0.8333, 0.3583], ["C", 0.5, 0.3333, 0.3583], ["C", 0.6667, 0.6667, 0.3583], ["C", 0.8333, 0.0, 0.3583], ["C", 0.6667, 0.1667, 0.3583], ["C", 0.8333, 0.5, 0.3583], ["C", 0.0, 0.8333, 0.3583], ["C", 0.0, 0.3333, 0.3583], ["H", 0.1667, 0.6667, 0.3353], ["H", 0.3333, 0.0, 0.3353], ["H", 0.1667, 0.1667, 0.3353], ["H", 0.3333, 0.5, 0.3353], ["H", 0.5, 0.8333, 0.3353], ["H", 0.5, 0.3333, 0.3353], ["H", 0.6667, 0.6667, 0.3353], ["H", 0.8333, 0.0, 0.3353], ["H", 0.6667, 0.1667, 0.3353], ["H", 0.8333, 0.5, 0.3353], ["H", 0.0, 0.8333, 0.3353], ["H", 0.0, 0.3333, 0.3353], ["Si", 0.0034, 0.5077, 0.9986], ["Si", 0.1673, 0.8373, 0.9999], ["Si", 0.9996, 0.0056, 0.0009], ["Si", 0.166, 0.338, 0.0014], ["Si", 0.3335, 0.6725, 0.9999], ["Si", 0.3267, 0.1714, 0.9983], ["Si", 0.5024, 0.5073, 0.9999], ["Si", 0.6668, 0.8372, 0.001], ["Si", 0.502, 0.0071, 0.9992], ["Si", 0.6668, 0.3377, 0.0012], ["Si", 0.8314, 0.6708, 0.0003], ["Si", 0.8341, 0.1733, 0.0003], ["C", 0.1675, 0.6715, 0.0139], ["C", 0.3337, 0.0065, 0.0119], ["C", 0.1656, 0.1706, 0.0149], ["C", 0.3346, 0.5054, 0.013], ["C", 0.5002, 0.839, 0.0129], ["C", 0.497, 0.3364, 0.0122], ["C", 0.6667, 0.6707, 0.0149], ["C", 0.8328, 0.0048, 0.0134], ["C", 0.6668, 0.1707, 0.0143], ["C", 0.8351, 0.5052, 0.0128], ["C", 0.9999, 0.8371, 0.0128], ["C", 0.0001, 0.3398, 0.0133], ["Si", 0.1666, 0.6672, 0.054], ["Si", 0.3335, 0.0015, 0.0534], ["Si", 0.1668, 0.1672, 0.0545], ["Si", 0.3338, 0.5011, 0.0539], ["Si", 0.4998, 0.8344, 0.0538], ["Si", 0.4989, 0.3335, 0.0535], ["Si", 0.6666, 0.6671, 0.0545], ["Si", 0.8332, 0.0009, 0.0541], ["Si", 0.6666, 0.167, 0.0542], ["Si", 0.8341, 0.501, 0.0537], ["Si", 1.0, 0.8338, 0.0538], ["Si", 0.9998, 0.3347, 0.0539], ["C", 0.1667, 0.5, 0.0674], ["C", 0.3333, 0.8333, 0.0674], ["C", 0.1667, 1.0, 0.0674], ["C", 0.3333, 0.3333, 0.0674], ["C", 0.5, 0.6667, 0.0674], ["C", 0.5, 0.1667, 0.0674], ["C", 0.6667, 0.5, 0.0674], ["C", 0.8333, 0.8333, 0.0674], ["C", 0.6667, 1.0, 0.0674], ["C", 0.8333, 0.3333, 0.0674], ["C", 0.0, 0.6667, 0.0674], ["C", 0.0, 0.1667, 0.0674], ["Si", 0.1667, 0.5, 0.108], ["Si", 0.3333, 0.8333, 0.108], ["Si", 0.1667, 1.0, 0.108], ["Si", 0.3333, 0.3333, 0.108], ["Si", 0.5, 0.6667, 0.108], ["Si", 0.5, 0.1667, 0.108], ["Si", 0.6667, 0.5, 0.108], ["Si", 0.8333, 0.8333, 0.108], ["Si", 0.6667, 1.0, 0.108], ["Si", 0.8333, 0.3333, 0.108], ["Si", 0.0, 0.6667, 0.108], ["Si", 0.0, 0.1667, 0.108], ["C", 0.1667, 0.6667, 0.1216], ["C", 0.3333, 0.0, 0.1216], ["C", 0.1667, 0.1667, 0.1216], ["C", 0.3333, 0.5, 0.1216], ["C", 0.5, 0.8333, 0.1216], ["C", 0.5, 0.3333, 0.1216], ["C", 0.6667, 0.6667, 0.1216], ["C", 0.8333, 0.0, 0.1216], ["C", 0.6667, 0.1667, 0.1216], ["C", 0.8333, 0.5, 0.1216], ["C", 0.0, 0.8333, 0.1216], ["C", 0.0, 0.3333, 0.1216], ["Si", 0.1667, 0.6667, 0.162], ["Si", 0.3333, 0.0, 0.162], ["Si", 0.1667, 0.1667, 0.162], ["Si", 0.3333, 0.5, 0.162], ["Si", 0.5, 0.8333, 0.162], ["Si", 0.5, 0.3333, 0.162], ["Si", 0.6667, 0.6667, 0.162], ["Si", 0.8333, 0.0, 0.162], ["Si", 0.6667, 0.1667, 0.162], ["Si", 0.8333, 0.5, 0.162], ["Si", 0.0, 0.8333, 0.162], ["Si", 0.0, 0.3333, 0.162], ["C", 1.0, 0.5, 0.1754], ["C", 0.1667, 0.8333, 0.1754], ["C", 0.0, 0.0, 0.1754], ["C", 0.1667, 0.3333, 0.1754], ["C", 0.3333, 0.6667, 0.1754], ["C", 0.3333, 0.1667, 0.1754], ["C", 0.5, 0.5, 0.1754], ["C", 0.6667, 0.8333, 0.1754], ["C", 0.5, 1.0, 0.1754], ["C", 0.6667, 0.3333, 0.1754], ["C", 0.8333, 0.6667, 0.1754], ["C", 0.8333, 0.1667, 0.1754], ["Si", 1.0, 0.5, 0.216], ["Si", 0.1667, 0.8333, 0.216], ["Si", 0.0, 0.0, 0.216], ["Si", 0.1667, 0.3333, 0.216], ["Si", 0.3333, 0.6667, 0.216], ["Si", 0.3333, 0.1667, 0.216], ["Si", 0.5, 0.5, 0.216], ["Si", 0.6667, 0.8333, 0.216], ["Si", 0.5, 1.0, 0.216], ["Si", 0.6667, 0.3333, 0.216], ["Si", 0.8333, 0.6667, 0.216], ["Si", 0.8333, 0.1667, 0.216], ["C", 0.1667, 0.6667, 0.2296], ["C", 0.3333, 0.0, 0.2296], ["C", 0.1667, 0.1667, 0.2296], ["C", 0.3333, 0.5, 0.2296], ["C", 0.5, 0.8333, 0.2296], ["C", 0.5, 0.3333, 0.2296], ["C", 0.6667, 0.6667, 0.2296], ["C", 0.8333, 0.0, 0.2296], ["C", 0.6667, 0.1667, 0.2296], ["C", 0.8333, 0.5, 0.2296], ["C", 0.0, 0.8333, 0.2296], ["C", 0.0, 0.3333, 0.2296], ["H", 0.1667, 0.6667, 0.2525], ["H", 0.3333, 0.0, 0.2525], ["H", 0.1667, 0.1667, 0.2525], ["H", 0.3333, 0.5, 0.2525], ["H", 0.5, 0.8333, 0.2525], ["H", 0.5, 0.3333, 0.2525], ["H", 0.6667, 0.6667, 0.2525], ["H", 0.8333, 0.0, 0.2525], ["H", 0.6667, 0.1667, 0.2525], ["H", 0.8333, 0.5, 0.2525], ["H", 0.0, 0.8333, 0.2525], ["H", 0.0, 0.3333, 0.2525], ["O", 0.7967, 0.1212, 0.621], ["Ti", 0.6677, 0.1465, 0.6506], ["O", 0.3104, 0.832, 0.6709], ["O", 0.3326, 0.6959, 0.6232], ["O", 0.4953, 0.804, 0.8889], ["O", 0.2355, 0.7467, 0.9089], ["O", 0.6176, 0.4721, 0.6624], ["Ti", 0.6758, 0.1871, 0.9478], ["O", 0.0134, 0.7998, 0.6616], ["Ti", 0.484, 0.2874, 0.6516], ["O", 0.0894, 0.342, 0.6862], ["O", 0.6681, 0.8203, 0.966], ["Si", 0.445, 0.3852, 0.8596], ["O", 0.5273, 0.1669, 0.6702], ["O", 0.327, 0.6788, 0.9647], ["O", 0.7955, 0.805, 0.7827], ["O", 0.1848, 0.0576, 0.821], ["Si", 0.6075, 0.228, 0.8805], ["O", 0.4404, 0.8084, 0.7752], ["Ti", 0.2391, 0.0725, 0.7841], ["O", 0.3443, 0.1777, 0.6224], ["O", 0.8867, 0.3744, 0.7193], ["O", 0.0739, 0.9944, 0.7625], ["Si", 0.9075, 0.3516, 0.8613], ["O", 0.6035, 0.7615, 0.8155], ["Ti", 0.487, 0.7073, 0.8505], ["O", 0.9984, 0.0587, 0.872], ["O", 0.3853, 0.8115, 0.8432], ["O", 0.6623, 0.8134, 0.6215], ["O", 0.8109, 0.6732, 0.9652], ["O", 0.8477, 0.1352, 0.7125], ["Si", 0.145, 0.176, 0.9524], ["O", 0.5269, 0.6385, 0.684], ["O", 0.1617, 0.3236, 0.9665], ["O", 0.1254, 0.5839, 0.7821], ["O", 0.6712, 0.8196, 0.7387], ["O", 0.8059, 0.0367, 0.9088], ["O", 0.3656, 0.8933, 0.7253], ["O", 0.9184, 0.8791, 0.7135], ["O", 0.6763, 0.7012, 0.9188], ["O", 0.9404, 0.5197, 0.8633], ["Ti", 0.2685, 0.7001, 0.8077], ["Si", 0.0309, 0.9223, 0.6853], ["O", 0.0233, 0.5285, 0.9635], ["O", 0.9745, 0.3279, 0.8321], ["O", 0.8943, 0.5593, 0.7547], ["Ti", 0.9647, 0.2164, 0.8022], ["O", 0.9742, 0.2974, 0.8872], ["Si", 0.3297, 0.8366, 0.637], ["O", 0.1309, 0.7187, 0.8286], ["O", 0.2935, 0.1741, 0.9631], ["O", 0.8282, 0.1824, 0.9652], ["O", 0.6434, 0.2957, 0.6227], ["O", 0.199, 0.848, 0.6212], ["Si", 0.9486, 0.5028, 0.7807], ["Ti", 0.8915, 0.9323, 0.7527], ["O", 0.9614, 0.9916, 0.6207], ["O", 0.0953, 0.703, 0.7114], ["Ti", 0.695, 0.7292, 0.7057], ["Ti", 0.7937, 0.1883, 0.7456], ["O", 0.4806, 0.9792, 0.6231], ["Si", 0.6693, 0.6773, 0.9527], ["O", 0.5249, 0.5322, 0.9648], ["O", 0.4505, 0.3905, 0.8246], ["O", 0.8809, 0.5368, 0.6747], ["O", 0.9, 0.7445, 0.8384], ["O", 0.0116, 0.027, 0.966], ["O", 0.1563, 0.3207, 0.6247], ["Si", 0.9605, 0.6306, 0.8365], ["O", 0.8357, 0.28, 0.6659], ["Ti", 0.5819, 0.7408, 0.7746], ["O", 0.704, 0.8167, 0.8615], ["Ti", 0.8074, 0.8435, 0.8253], ["O", 0.9985, 0.5627, 0.6243], ["O", 0.6772, 0.2504, 0.9122], ["O", 0.8144, 0.6494, 0.6239], ["O", 0.5197, 0.026, 0.964], ["O", 0.0215, 0.0591, 0.6712], ["O", 0.7742, 0.7979, 0.6677], ["Si", 0.2406, 0.8487, 0.7013], ["O", 0.6685, 0.3315, 0.9662], ["O", 0.8708, 0.0896, 0.7657], ["O", 0.8873, 0.3246, 0.7772], ["O", 0.4584, 0.5392, 0.8681], ["O", 0.7425, 0.5989, 0.7152], ["Ti", 0.6761, 0.8483, 0.8985], ["O", 0.2935, 0.2464, 0.8694], ["Ti", 0.3355, 0.8728, 0.8785], ["Ti", 0.159, 0.2556, 0.6614], ["O", 0.354, 0.2577, 0.7739], ["O", 0.1018, 0.1819, 0.9197], ["O", 0.1966, 0.9241, 0.8732], ["O", 0.6783, 0.9947, 0.6658], ["O", 0.7334, 0.2453, 0.8587], ["Ti", 0.9017, 0.5663, 0.7147], ["O", 0.1926, 0.9723, 0.698], ["O", 0.4754, 0.0625, 0.8802], ["O", 0.171, 0.8301, 0.9647], ["O", 0.3353, 0.9723, 0.7778], ["O", 0.1496, 0.2981, 0.794], ["Ti", 0.1825, 0.6877, 0.9456], ["O", 0.5674, 0.3526, 0.8725], ["O", 0.8954, 0.0338, 0.8192], ["O", 0.4718, 0.5549, 0.7697], ["O", 0.4842, 0.5047, 0.621], ["O", 0.8771, 0.5227, 0.8097], ["Si", 0.9704, 0.1479, 0.8972], ["Ti", 0.8071, 0.9605, 0.6457], ["Ti", 0.6042, 0.6229, 0.6505], ["O", 0.3312, 0.5789, 0.8191], ["Si", 0.9232, 0.2878, 0.6942], ["O", 0.6009, 0.0778, 0.7523], ["Ti", 0.352, 0.4039, 0.7946], ["Si", 0.9302, 0.6364, 0.6469], ["O", 0.3297, 0.2922, 0.6716], ["Ti", 0.1634, 0.063, 0.8595], ["Si", 0.4369, 0.9407, 0.7567]]}, "structure_after_r2scan": {"lattice_angstrom": [[9.228, 5.328, 0.0], [-9.228, 5.328, 0.0], [0.0, 0.0, 46.617]], "sites_fractional": [["Si", 0.9983, 0.5076, 0.5897], ["Si", 0.1712, 0.8344, 0.5869], ["Si", 0.994, 0.997, 0.5874], ["Si", 0.1635, 0.3286, 0.5896], ["Si", 0.3316, 0.6652, 0.5874], ["Si", 0.3328, 0.1663, 0.5883], ["Si", 0.4961, 0.4961, 0.587], ["Si", 0.6643, 0.8273, 0.5859], ["Si", 0.4978, 0.9958, 0.5865], ["Si", 0.6615, 0.3247, 0.5879], ["Si", 0.8294, 0.6606, 0.5882], ["Si", 0.8272, 0.1576, 0.587], ["C", 0.1657, 0.6651, 0.5739], ["C", 0.3341, 0.0011, 0.5737], ["C", 0.1639, 0.1636, 0.575], ["C", 0.329, 0.497, 0.5751], ["C", 0.4987, 0.8301, 0.5737], ["C", 0.4987, 0.3314, 0.5741], ["C", 0.6653, 0.6619, 0.5739], ["C", 0.8298, 0.9951, 0.5726], ["C", 0.6637, 0.1617, 0.5737], ["C", 0.8289, 0.4951, 0.575], ["C", 0.9991, 0.8296, 0.5758], ["C", 0.9967, 0.3337, 0.5773], ["Si", 0.1662, 0.6659, 0.5338], ["Si", 0.3337, 0.0007, 0.5336], ["Si", 0.1663, 0.1662, 0.5343], ["Si", 0.332, 0.4992, 0.5342], ["Si", 0.4999, 0.8329, 0.5334], ["Si", 0.4999, 0.333, 0.5339], ["Si", 0.6668, 0.6656, 0.5336], ["Si", 0.8326, 0.9992, 0.5331], ["Si", 0.6658, 0.1656, 0.5335], ["Si", 0.8324, 0.4989, 0.5342], ["Si", 0.9999, 0.8325, 0.5343], ["Si", 0.9996, 0.334, 0.535], ["C", 0.1667, 0.5, 0.5205], ["C", 0.3333, 0.8333, 0.5205], ["C", 0.1667, 1.0, 0.5205], ["C", 0.3333, 0.3333, 0.5205], ["C", 0.5, 0.6667, 0.5205], ["C", 0.5, 0.1667, 0.5205], ["C", 0.6667, 0.5, 0.5205], ["C", 0.8333, 0.8333, 0.5205], ["C", 0.6667, 1.0, 0.5205], ["C", 0.8333, 0.3333, 0.5205], ["C", 0.0, 0.6667, 0.5205], ["C", 0.0, 0.1667, 0.5205], ["Si", 0.1667, 0.5, 0.4798], ["Si", 0.3333, 0.8333, 0.4798], ["Si", 0.1667, 1.0, 0.4798], ["Si", 0.3333, 0.3333, 0.4798], ["Si", 0.5, 0.6667, 0.4798], ["Si", 0.5, 0.1667, 0.4798], ["Si", 0.6667, 0.5, 0.4798], ["Si", 0.8333, 0.8333, 0.4798], ["Si", 0.6667, 1.0, 0.4798], ["Si", 0.8333, 0.3333, 0.4798], ["Si", 0.0, 0.6667, 0.4798], ["Si", 0.0, 0.1667, 0.4798], ["C", 0.1667, 0.6667, 0.4663], ["C", 0.3333, 0.0, 0.4663], ["C", 0.1667, 0.1667, 0.4663], ["C", 0.3333, 0.5, 0.4663], ["C", 0.5, 0.8333, 0.4663], ["C", 0.5, 0.3333, 0.4663], ["C", 0.6667, 0.6667, 0.4663], ["C", 0.8333, 0.0, 0.4663], ["C", 0.6667, 0.1667, 0.4663], ["C", 0.8333, 0.5, 0.4663], ["C", 0.0, 0.8333, 0.4663], ["C", 0.0, 0.3333, 0.4663], ["Si", 0.1667, 0.6667, 0.4258], ["Si", 0.3333, 0.0, 0.4258], ["Si", 0.1667, 0.1667, 0.4258], ["Si", 0.3333, 0.5, 0.4258], ["Si", 0.5, 0.8333, 0.4258], ["Si", 0.5, 0.3333, 0.4258], ["Si", 0.6667, 0.6667, 0.4258], ["Si", 0.8333, 0.0, 0.4258], ["Si", 0.6667, 0.1667, 0.4258], ["Si", 0.8333, 0.5, 0.4258], ["Si", 0.0, 0.8333, 0.4258], ["Si", 0.0, 0.3333, 0.4258], ["C", 1.0, 0.5, 0.4124], ["C", 0.1667, 0.8333, 0.4124], ["C", 0.0, 0.0, 0.4124], ["C", 0.1667, 0.3333, 0.4124], ["C", 0.3333, 0.6667, 0.4124], ["C", 0.3333, 0.1667, 0.4124], ["C", 0.5, 0.5, 0.4124], ["C", 0.6667, 0.8333, 0.4124], ["C", 0.5, 1.0, 0.4124], ["C", 0.6667, 0.3333, 0.4124], ["C", 0.8333, 0.6667, 0.4124], ["C", 0.8333, 0.1667, 0.4124], ["Si", 1.0, 0.5, 0.3718], ["Si", 0.1667, 0.8333, 0.3718], ["Si", 0.0, 0.0, 0.3718], ["Si", 0.1667, 0.3333, 0.3718], ["Si", 0.3333, 0.6667, 0.3718], ["Si", 0.3333, 0.1667, 0.3718], ["Si", 0.5, 0.5, 0.3718], ["Si", 0.6667, 0.8333, 0.3718], ["Si", 0.5, 1.0, 0.3718], ["Si", 0.6667, 0.3333, 0.3718], ["Si", 0.8333, 0.6667, 0.3718], ["Si", 0.8333, 0.1667, 0.3718], ["C", 0.1667, 0.6667, 0.3583], ["C", 0.3333, 0.0, 0.3583], ["C", 0.1667, 0.1667, 0.3583], ["C", 0.3333, 0.5, 0.3583], ["C", 0.5, 0.8333, 0.3583], ["C", 0.5, 0.3333, 0.3583], ["C", 0.6667, 0.6667, 0.3583], ["C", 0.8333, 0.0, 0.3583], ["C", 0.6667, 0.1667, 0.3583], ["C", 0.8333, 0.5, 0.3583], ["C", 0.0, 0.8333, 0.3583], ["C", 0.0, 0.3333, 0.3583], ["H", 0.1667, 0.6667, 0.3353], ["H", 0.3333, 0.0, 0.3353], ["H", 0.1667, 0.1667, 0.3353], ["H", 0.3333, 0.5, 0.3353], ["H", 0.5, 0.8333, 0.3353], ["H", 0.5, 0.3333, 0.3353], ["H", 0.6667, 0.6667, 0.3353], ["H", 0.8333, 0.0, 0.3353], ["H", 0.6667, 0.1667, 0.3353], ["H", 0.8333, 0.5, 0.3353], ["H", 0.0, 0.8333, 0.3353], ["H", 0.0, 0.3333, 0.3353], ["Si", 0.0056, 0.5059, 0.9985], ["Si", 0.1694, 0.8352, 0.9998], ["Si", 0.0017, 0.0035, 0.0009], ["Si", 0.1673, 0.3349, 0.001], ["Si", 0.3351, 0.6702, 0.0004], ["Si", 0.33, 0.1692, 0.9992], ["Si", 0.5038, 0.5047, 0.0001], ["Si", 0.6683, 0.8342, 0.0007], ["Si", 0.503, 0.0045, 0.9995], ["Si", 0.6683, 0.3364, 0.001], ["Si", 0.8338, 0.6689, 0.0008], ["Si", 0.8354, 0.1706, 0.0005], ["C", 0.169, 0.6698, 0.0141], ["C", 0.3351, 0.004, 0.0122], ["C", 0.1673, 0.1689, 0.0149], ["C", 0.3354, 0.5027, 0.0129], ["C", 0.5023, 0.837, 0.0129], ["C", 0.4993, 0.3349, 0.0126], ["C", 0.6682, 0.6687, 0.015], ["C", 0.8341, 0.0023, 0.0132], ["C", 0.6682, 0.1693, 0.0143], ["C", 0.8369, 0.5032, 0.0128], ["C", 0.0021, 0.8356, 0.0129], ["C", 0.002, 0.3377, 0.013], ["Si", 0.1667, 0.6669, 0.054], ["Si", 0.3336, 0.0008, 0.0535], ["Si", 0.1669, 0.1669, 0.0545], ["Si", 0.3337, 0.5004, 0.0538], ["Si", 0.5003, 0.8341, 0.0538], ["Si", 0.4993, 0.3333, 0.0537], ["Si", 0.6667, 0.6668, 0.0546], ["Si", 0.8333, 0.0003, 0.054], ["Si", 0.6667, 0.1668, 0.0542], ["Si", 0.8344, 0.5005, 0.0537], ["Si", 0.0005, 0.8336, 0.0538], ["Si", 0.0002, 0.3344, 0.0538], ["C", 0.1667, 0.5, 0.0674], ["C", 0.3333, 0.8333, 0.0674], ["C", 0.1667, 1.0, 0.0674], ["C", 0.3333, 0.3333, 0.0674], ["C", 0.5, 0.6667, 0.0674], ["C", 0.5, 0.1667, 0.0674], ["C", 0.6667, 0.5, 0.0674], ["C", 0.8333, 0.8333, 0.0674], ["C", 0.6667, 1.0, 0.0674], ["C", 0.8333, 0.3333, 0.0674], ["C", 0.0, 0.6667, 0.0674], ["C", 0.0, 0.1667, 0.0674], ["Si", 0.1667, 0.5, 0.108], ["Si", 0.3333, 0.8333, 0.108], ["Si", 0.1667, 1.0, 0.108], ["Si", 0.3333, 0.3333, 0.108], ["Si", 0.5, 0.6667, 0.108], ["Si", 0.5, 0.1667, 0.108], ["Si", 0.6667, 0.5, 0.108], ["Si", 0.8333, 0.8333, 0.108], ["Si", 0.6667, 1.0, 0.108], ["Si", 0.8333, 0.3333, 0.108], ["Si", 0.0, 0.6667, 0.108], ["Si", 0.0, 0.1667, 0.108], ["C", 0.1667, 0.6667, 0.1216], ["C", 0.3333, 0.0, 0.1216], ["C", 0.1667, 0.1667, 0.1216], ["C", 0.3333, 0.5, 0.1216], ["C", 0.5, 0.8333, 0.1216], ["C", 0.5, 0.3333, 0.1216], ["C", 0.6667, 0.6667, 0.1216], ["C", 0.8333, 0.0, 0.1216], ["C", 0.6667, 0.1667, 0.1216], ["C", 0.8333, 0.5, 0.1216], ["C", 0.0, 0.8333, 0.1216], ["C", 0.0, 0.3333, 0.1216], ["Si", 0.1667, 0.6667, 0.162], ["Si", 0.3333, 0.0, 0.162], ["Si", 0.1667, 0.1667, 0.162], ["Si", 0.3333, 0.5, 0.162], ["Si", 0.5, 0.8333, 0.162], ["Si", 0.5, 0.3333, 0.162], ["Si", 0.6667, 0.6667, 0.162], ["Si", 0.8333, 0.0, 0.162], ["Si", 0.6667, 0.1667, 0.162], ["Si", 0.8333, 0.5, 0.162], ["Si", 0.0, 0.8333, 0.162], ["Si", 0.0, 0.3333, 0.162], ["C", 1.0, 0.5, 0.1754], ["C", 0.1667, 0.8333, 0.1754], ["C", 0.0, 0.0, 0.1754], ["C", 0.1667, 0.3333, 0.1754], ["C", 0.3333, 0.6667, 0.1754], ["C", 0.3333, 0.1667, 0.1754], ["C", 0.5, 0.5, 0.1754], ["C", 0.6667, 0.8333, 0.1754], ["C", 0.5, 1.0, 0.1754], ["C", 0.6667, 0.3333, 0.1754], ["C", 0.8333, 0.6667, 0.1754], ["C", 0.8333, 0.1667, 0.1754], ["Si", 1.0, 0.5, 0.216], ["Si", 0.1667, 0.8333, 0.216], ["Si", 0.0, 0.0, 0.216], ["Si", 0.1667, 0.3333, 0.216], ["Si", 0.3333, 0.6667, 0.216], ["Si", 0.3333, 0.1667, 0.216], ["Si", 0.5, 0.5, 0.216], ["Si", 0.6667, 0.8333, 0.216], ["Si", 0.5, 1.0, 0.216], ["Si", 0.6667, 0.3333, 0.216], ["Si", 0.8333, 0.6667, 0.216], ["Si", 0.8333, 0.1667, 0.216], ["C", 0.1667, 0.6667, 0.2296], ["C", 0.3333, 0.0, 0.2296], ["C", 0.1667, 0.1667, 0.2296], ["C", 0.3333, 0.5, 0.2296], ["C", 0.5, 0.8333, 0.2296], ["C", 0.5, 0.3333, 0.2296], ["C", 0.6667, 0.6667, 0.2296], ["C", 0.8333, 0.0, 0.2296], ["C", 0.6667, 0.1667, 0.2296], ["C", 0.8333, 0.5, 0.2296], ["C", 0.0, 0.8333, 0.2296], ["C", 0.0, 0.3333, 0.2296], ["H", 0.1667, 0.6667, 0.2525], ["H", 0.3333, 0.0, 0.2525], ["H", 0.1667, 0.1667, 0.2525], ["H", 0.3333, 0.5, 0.2525], ["H", 0.5, 0.8333, 0.2525], ["H", 0.5, 0.3333, 0.2525], ["H", 0.6667, 0.6667, 0.2525], ["H", 0.8333, 0.0, 0.2525], ["H", 0.6667, 0.1667, 0.2525], ["H", 0.8333, 0.5, 0.2525], ["H", 0.0, 0.8333, 0.2525], ["H", 0.0, 0.3333, 0.2525], ["O", 0.7958, 0.1161, 0.621], ["Ti", 0.6683, 0.1401, 0.6503], ["O", 0.3252, 0.8212, 0.6704], ["O", 0.3371, 0.6897, 0.6226], ["O", 0.5195, 0.7883, 0.887], ["O", 0.2593, 0.7396, 0.9088], ["O", 0.6351, 0.4715, 0.6629], ["Ti", 0.6767, 0.1827, 0.9487], ["O", 0.0241, 0.793, 0.6618], ["Ti", 0.4918, 0.2879, 0.6508], ["O", 0.0994, 0.3372, 0.6844], ["O", 0.6707, 0.8141, 0.9657], ["Si", 0.4738, 0.3694, 0.8585], ["O", 0.5295, 0.1638, 0.6696], ["O", 0.3301, 0.6755, 0.9651], ["O", 0.8204, 0.7807, 0.7819], ["O", 0.2181, 0.0438, 0.8199], ["Si", 0.6332, 0.2112, 0.8797], ["O", 0.4668, 0.7836, 0.7732], ["Ti", 0.268, 0.0474, 0.7833], ["O", 0.3442, 0.1754, 0.623], ["O", 0.8986, 0.3592, 0.7191], ["O", 0.101, 0.9709, 0.7626], ["Si", 0.9327, 0.3313, 0.8596], ["O", 0.6332, 0.75, 0.8143], ["Ti", 0.5123, 0.6903, 0.8487], ["O", 0.0276, 0.0428, 0.8709], ["O", 0.4108, 0.7947, 0.8418], ["O", 0.6631, 0.8087, 0.6214], ["O", 0.8157, 0.6701, 0.9658], ["O", 0.8643, 0.123, 0.7102], ["Si", 0.1548, 0.1705, 0.9527], ["O", 0.5426, 0.6306, 0.6856], ["O", 0.1643, 0.3165, 0.966], ["O", 0.1532, 0.5642, 0.7812], ["O", 0.697, 0.8095, 0.739], ["O", 0.8331, 0.0202, 0.9071], ["O", 0.3875, 0.8773, 0.7248], ["O", 0.9419, 0.8714, 0.7131], ["O", 0.6867, 0.6879, 0.919], ["O", 0.9673, 0.4994, 0.862], ["Ti", 0.2971, 0.685, 0.8061], ["Si", 0.0565, 0.9192, 0.6852], ["O", 0.0285, 0.5264, 0.9634], ["O", 0.9977, 0.3036, 0.8303], ["O", 0.9229, 0.5491, 0.7547], ["Ti", 0.9956, 0.1984, 0.8], ["O", 0.0029, 0.2813, 0.8852], ["Si", 0.3362, 0.8303, 0.6363], ["O", 0.157, 0.6992, 0.8275], ["O", 0.3018, 0.1705, 0.964], ["O", 0.8277, 0.1759, 0.9653], ["O", 0.6464, 0.2933, 0.6225], ["O", 0.204, 0.8419, 0.6215], ["Si", 0.9767, 0.4846, 0.7793], ["Ti", 0.9195, 0.9127, 0.7524], ["O", 0.9638, 0.9923, 0.6215], ["O", 0.1151, 0.6895, 0.7113], ["Ti", 0.7132, 0.7189, 0.7055], ["Ti", 0.8175, 0.1691, 0.7444], ["O", 0.4847, 0.9759, 0.6229], ["Si", 0.6735, 0.671, 0.9531], ["O", 0.5281, 0.5274, 0.9651], ["O", 0.4776, 0.372, 0.8234], ["O", 0.8963, 0.5322, 0.6747], ["O", 0.9245, 0.7219, 0.837], ["O", 0.0175, 0.0242, 0.966], ["O", 0.164, 0.32, 0.6245], ["Si", 0.9867, 0.6089, 0.835], ["O", 0.8376, 0.2718, 0.666], ["Ti", 0.6092, 0.7186, 0.7738], ["O", 0.7311, 0.7969, 0.8603], ["Ti", 0.8349, 0.8244, 0.8242], ["O", 0.0021, 0.5557, 0.6239], ["O", 0.6978, 0.2371, 0.9117], ["O", 0.8214, 0.6478, 0.6244], ["O", 0.5194, 0.0217, 0.9642], ["O", 0.0551, 0.0596, 0.6721], ["O", 0.784, 0.7969, 0.6677], ["Si", 0.2598, 0.8351, 0.7013], ["O", 0.6693, 0.3295, 0.9659], ["O", 0.9029, 0.0741, 0.7636], ["O", 0.918, 0.3072, 0.7753], ["O", 0.4864, 0.5234, 0.8665], ["O", 0.7633, 0.5911, 0.7164], ["Ti", 0.7004, 0.8342, 0.8968], ["O", 0.3238, 0.2301, 0.8689], ["Ti", 0.3599, 0.8552, 0.8776], ["Ti", 0.1747, 0.253, 0.6604], ["O", 0.3868, 0.2309, 0.7727], ["O", 0.1251, 0.1707, 0.919], ["O", 0.2194, 0.9047, 0.8716], ["O", 0.6766, 0.9873, 0.6658], ["O", 0.7587, 0.2239, 0.8582], ["Ti", 0.9197, 0.5546, 0.7146], ["O", 0.2148, 0.9607, 0.6985], ["O", 0.4987, 0.0468, 0.8791], ["O", 0.1761, 0.8265, 0.9645], ["O", 0.3594, 0.9405, 0.7787], ["O", 0.182, 0.2818, 0.7923], ["Ti", 0.1891, 0.6845, 0.9456], ["O", 0.5982, 0.3387, 0.8708], ["O", 0.9277, 0.015, 0.817], ["O", 0.504, 0.5318, 0.7684], ["O", 0.4923, 0.4969, 0.6219], ["O", 0.9038, 0.4977, 0.8088], ["Si", 0.9968, 0.1321, 0.8957], ["Ti", 0.8034, 0.9522, 0.6449], ["Ti", 0.6158, 0.6169, 0.6507], ["O", 0.3627, 0.5665, 0.818], ["Si", 0.9334, 0.2788, 0.6926], ["O", 0.6254, 0.0568, 0.7528], ["Ti", 0.3836, 0.3782, 0.7921], ["Si", 0.9386, 0.6306, 0.6466], ["O", 0.3483, 0.3039, 0.6721], ["Ti", 0.1933, 0.0478, 0.8586], ["Si", 0.4623, 0.9174, 0.7559]]}, "definitions": "The barrier for holes is the channel's valence edge less the insulator's, and that for electrons is the insulator's conduction edge less the channel's. By our own rule, the glass's valence edge passes over one filled level for every 20 anions, which in oxides usually puts it 0.2 to 0.7 eV under the highest, and with nitrogen can put it further. Its conduction edge passes over up to as many empty levels that are spread over fewer than ten atoms.", "notes_on_the_results": {"known_limit": "Against 12 measured cases on GaN and SiC, ten of this method's conduction edges were within about 0.8 eV, as often high as low. MgO's was about 3 eV too low, and that of an oxide of Al and Ti 1.5 eV too high. So a change in the barrier for electrons between insulators was no better than predicting none. "}, "run_times": ["r²SCAN and HSE06 on the channel's crystal (8 atoms): 8 s on 16 vCPUs (Intel Xeon).", "melt, quench and vibrations of the glass with PET-MAD, 6 runs (105 atoms): 3,016 to 3,149 s each on 4 vCPUs (AMD EPYC).", "r²SCAN relaxation of the glass in the DFT code, 6 runs (105 atoms): 225 to 812 s each on 16 vCPUs (AMD EPYC, Intel Xeon).", "levels of the glass in the DFT code, once with HSE06 and twice with dielectric-dependent PBE0, 6 runs (105 atoms): 251 to 456 s each on 16 vCPUs (AMD EPYC, Intel Xeon).", "melt and quench of the insulator on the channel with PET-MAD, 10 runs (285 atoms): 754 to 2,300 s each on 16 vCPUs (AMD EPYC, Intel Xeon).", "r²SCAN relaxation of the stack in the DFT code, 10 runs (381 atoms): 159 to 376 s each on 16 vCPUs (AMD EPYC, Intel Xeon)."]}